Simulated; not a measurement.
{"formula": "Na2Cr2VTe6", "space_group": "C2/m", "property": "band gap", "method": {"name": "HSE06, without phonons or spin–orbit coupling", "program": "dft", "known_error": "In our tests HSE06 left no gap in two magnets that are measured to have one of about 1 eV or more."}, "notes": ["The calculation keeps the crystal's symmetry, so it could miss a gap that needs orbitals or charges to order, or atoms to pair.", "The remaining notes are on the crystal's structure and ground state.", "r²SCAN+rVV10 can give a metal moments that are too large, or that the real one lacks, and can choose the wrong order."], "caution": "The crystal's structure or ground state is in some doubt; see the notes after the results.", "structure": {"cell": {"a": 6.836, "b": 11.605, "c": 7.903, "beta": 106.56}, "sites": [["Na", "4g", 0, 0.1649, 0], ["Cr", "4h", 0, 0.3304, 0.5], ["V", "2c", 0, 0, 0.5], ["Te", "4i", 0.2704, 0, 0.295], ["Te", "8j", 0.2403, 0.1655, 0.7076]], "relaxed_in": "r²SCAN+rVV10", "starting_structure": "a calculated one from the Alexandria database"}, "values": {"band_gap_eV": 0.0}, "ground_state": {"method": "r²SCAN+rVV10", "program": "dft", "energy_above_hull_meV_per_atom": 53, "band_gap_eV": 0.0, "band_gap_with_spin_orbit_eV": 0.0, "magnetic_order": "ferromagnetic", "kind_of_order_is_decided_in_this_method": false}, "notes_on_the_results": {"notes": ["Neither spin has a gap at the Fermi level in HSE06.", "The remaining notes are on the crystal's structure and ground state.", "The magnetic order is undecided, since the lowest states are too close to rank with confidence."]}, "run_times": {"this_property": ["HSE06 single point with band energies, 2 runs (11 atoms, 48 k-points, bands at 7 k-points, spin-polarised): 50 s to 2.4 min each on 16 vCPUs.", "PBEsol+U single point, 6 runs (11 atoms, 12 k-points, spin-polarised): 15 to 18 s each on 4 vCPUs (Intel Xeon), summing to 96 s.", "PBEsol+U search for the lowest filling of the orbitals (11 atoms, 12 k-points, spin-polarised, light settings): 3.8 min on 4 vCPUs (Intel Xeon).", "Together these used 73 vCPU-minutes."]}}